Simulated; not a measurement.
{"material": "Cu₂Sb on AlGaN₂(10-10)", "family": "contacts to nitride semiconductors", "design": {"semiconductor": "AlGaN2", "face": "(10-10)", "contact": "Cu2Sb"}, "name": "Cu₂Sb on AlGaN₂(10-10)", "semiconductor": "AlGaN2", "semiconductor_face": "(10-10)", "contact": "Cu2Sb", "contact_structure": "relaxed from COD 9008317", "contact_space_group": "P4/nmm", "spin": "none, so any magnetic order is left out", "terminating_element": null, "segregated_element": null, "method": "Periodic cells of alternating semiconductor and contact, each with two interfaces and its own orientation of the contact, which takes the strain. The learned potential PET-MAD chose each cell's endings and arrangement. Our DFT code then relaxed all but the semiconductor's middle in r²SCAN (PAW, 480 eV). A barrier joins r²SCAN's Fermi level to the bulk's HSE06 band edges through the electrostatic potential in that middle, with spin–orbit coupling in the valence edge. It is the named face's, and the interface energy is the mean of that face's and the opposite one's. The interface energy is against the bulk semiconductor and the strained contact, whose strain energy is the learned potential's, at the chemical potentials given, which are in the middle of any range that is left free, and against the pure element for any added atoms. That with no reservoir has each cell at the potentials that favour it least, of those that the two crystals allow with the difference between the two mixed elements held as given. A relaxation has settled once its forces are under 0.12 eV/Å and the next step promises under 0.03 eV, or once they are under 0.35 eV/Å and two steps have gained under 0.03 eV.", "check_against_measurements": {"summary": "This method failed its comparison with measurements on such contacts. Against published electron barriers of 13 contacts on GaN and AlN, it was 1.16 eV off (root mean square), though studies of n-type and p-type layers differ by more than that among themselves. Within one study, the difference between two contacts was 1.00 eV off, which is worse than the 0.42 eV of predicting none. AlGaN₂, BN, most compounds and interface energies are unchecked. That comparison came before the search was made to favour stoichiometric faces, and a rerun of most of its cases was still worse than predicting none. The calculated gaps of GaN and AlN are 3.15 and 5.61 eV, against a measured 3.43 (Liu et al., MRS Proceedings) and 6.02 (Physical Review B 82, 075208, 2010). So these values are this method's, and aren't known to be a real contact's.", "properties": {}}, "notes": ["this face is nonpolar, but the ordered crystal's two sides differ, so the barrier is one side's, and is rough, as the potential's slope in the semiconductor's middle is followed in a straight line to the face", "every interface is clean and at 0 K; the search lets the outer 3 to 4 Å of each crystal mix, which for a reactive metal can take up most or all of the contact, as that may be only 11 Å thick", "the search is short and can miss the lowest arrangement, and the barriers have no image lowering or band bending", "the k-mesh is shifted to leave out the zone's centre, so states at a band's very edge aren't sampled; a negative barrier means that the Fermi level lies in the band, and its size is rough", "VASP supplied the band edges' small steps from the k-mesh to the true extrema, and the spin–orbit shift", "the two mixed elements' chemical potentials differ as the energies of formation of AlN and GaN do, or as nearly as the contact allows", "in choosing the cells, any more or less N than a stoichiometric face has was priced at whichever end of the semiconductor's range of chemical potentials favours it least", "AlGaN₂ is an ordered crystal, which stands for the alloy with equal parts"], "electron_barrier_eV": 2.0, "hole_barrier_eV": 2.18, "hse06_band_gap_eV": 4.18, "interface_energy_J_per_m2": 1.7, "interface_energy_with_no_reservoir_J_per_m2": 1.7, "values_are": "means over the cells", "cells_without_a_result": 0, "barrier_standard_error_eV": 0.16, "barrier_standard_error_is": "from the 0.27 eV by which such a contact's cells usually scatter", "chemical_potentials_against_the_elements_eV": {"Al": -2.6, "Ga": -0.65, "N": -0.65, "Cu": 0.03, "Sb": 0.03}, "cells": [{"contact_face": "(001)", "contact_strains_percent": [6.5, -6.0], "area_angstrom2": 64.1, "formula": "Al36Cu35Ga36N72Sb24", "electron_barrier_eV": 1.91, "hole_barrier_eV": 2.28, "interface_energy_J_per_m2": 1.7, "rough_electron_barrier_at_the_opposite_face_eV": 1.55, "k_mesh": [4, 4, 1], "largest_force_eV_per_angstrom": 0.059, "relaxation_settled": true, "thickest_mixed_layer_angstrom": 0.0, "contact_atoms": 59, "contact_atoms_over_3.6_angstrom_from_the_semiconductors": 48, "structure_from_the_learned_potential": {"lattice_angstrom": [[3.145, 5.098, 0.0], [-9.436, 5.098, 0.0], [-1.106, -2.205, 41.525]], "species": ["Cu", "Cu", "Cu", "Cu", "Sb", "Sb", "Sb", "Sb", "Sb", "Sb", "Sb", "Cu", "Sb", "Cu", "N", "N", "N", "N", "Al", "Al", "Al", "Al", "Ga", "N", "N", "Ga", "Ga", "Ga", "N", "N", "N", "N", "N", "N", "Al", "Al", "Al", "Al", "N", "N", "N", "N", "Ga", "Ga", "Ga", "Ga", "Al", "N", "Al", "N", "Al", "N", "Al", "N", "Ga", "N", "Ga", "N", "Ga", "N", "Ga", "N", "Al", "N", "Al", "N", "Al", "N", "Al", "N", "Ga", "N", "Ga", "N", "Ga", "N", "Ga", "N", "Al", "N", "Al", "N", "Al", "N", "Al", "N", "Ga", "N", "Ga", "N", "Ga", "N", "Ga", "N", "Al", "N", "Al", "N", "Al", "N", "Al", "N", "Ga", "N", "Ga", "N", "Ga", "N", "Ga", "N", "Al", "N", "Al", "N", "Al", "N", "Al", "N", "Ga", "N", "Ga", "N", "Ga", "N", "Ga", "N", "Al", "Al", "Al", "Al", "N", "N", "N", "N", "N", "Ga", "N", "N", "N", "Ga", "Ga", "Ga", "Al", "Al", "N", "Al", "Al", "N", "N", "N", "N", "N", "N", "Ga", "N", "Ga", "Ga", "Ga", "Cu", "Sb", "Sb", "Sb", "Sb", "Sb", "Sb", "Sb", "Cu", "Sb", "Cu", "Cu", "Cu", "Cu", "Cu", "Cu", "Cu", "Cu", "Cu", "Cu", "Cu", "Cu", "Cu", "Cu", "Cu", "Sb", "Sb", "Sb", "Sb", "Sb", "Sb", "Sb", "Sb", "Cu", "Cu", "Cu", "Cu", "Cu", "Cu", "Cu", "Cu", "Cu", "Cu", "Cu", "Cu"], "cartesian_positions_angstrom": [[-4.437, 6.119, -16.229], [-8.356, 4.849, -16.135], [0.356, 3.714, -16.029], [-3.576, 2.36, -15.974], [-1.295, 0.976, -16.1], [-2.048, 4.934, -15.9], [-6.684, 7.534, -15.876], [-5.961, 3.593, -15.846], [-4.097, 5.92, -13.714], [-8.172, 5.431, -13.643], [-0.236, 2.757, -13.501], [-3.006, 8.276, -13.305], [-3.062, 2.052, -13.274], [-6.328, 7.14, -13.04], [-0.009, 3.278, -11.414], [-3.133, 8.38, -11.372], [-3.136, 3.171, -11.395], [-6.309, 8.229, -11.375], [-3.176, 5.056, -11.314], [0.013, 5.157, -11.293], [-6.25, 10.071, -11.251], [-6.308, 5.132, -11.244], [-4.698, 7.65, -10.489], [-1.597, 5.684, -10.466], [1.616, 5.68, -10.453], [-1.609, 7.658, -10.474], [-7.872, 7.636, -10.466], [-1.551, 2.549, -10.451], [-4.708, 5.685, -10.406], [-7.888, 5.683, -10.367], [1.559, 3.212, -8.65], [-1.567, 3.212, -8.653], [-4.715, 8.299, -8.646], [-4.716, 3.202, -8.65], [-1.577, 5.106, -8.611], [1.58, 5.097, -8.596], [-4.718, 5.097, -8.587], [-7.864, 5.088, -8.562], [-0.0, 5.682, -7.735], [-3.14, 5.675, -7.716], [-0.008, 0.58, -7.703], [-6.288, 5.676, -7.704], [-6.291, 7.642, -7.728], [-3.147, 2.549, -7.724], [-3.148, 7.642, -7.718], [0.002, 2.545, -7.712], [-3.143, 5.105, -5.89], [-3.144, 3.21, -5.916], [0.0, 5.109, -5.895], [-0.002, 3.216, -5.912], [-6.289, 5.105, -5.883], [-3.145, 8.308, -5.911], [-0.002, 0.004, -5.883], [-6.292, 8.307, -5.916], [-4.718, 2.55, -4.994], [-1.573, 5.681, -4.994], [-1.573, 2.55, -4.994], [1.573, 5.681, -4.994], [-4.718, 7.647, -4.994], [-4.718, 5.681, -4.994], [1.573, 2.55, -4.994], [-7.864, 5.681, -4.994], [-1.573, 5.109, -3.178], [-1.573, 3.217, -3.178], [1.573, 5.109, -3.178], [1.573, 3.217, -3.178], [-4.718, 5.109, -3.178], [-4.718, 3.217, -3.178], [-7.864, 5.109, -3.178], [-4.718, 8.314, -3.178], [-3.145, 2.55, -2.27], [0.0, 5.681, -2.27], [0.0, 2.55, -2.27], [0.0, 0.584, -2.27], [-3.145, 7.647, -2.27], [-3.145, 5.681, -2.27], [-6.291, 7.647, -2.27], [-6.291, 5.681, -2.27], [0.0, 5.109, -0.454], [0.0, 3.217, -0.454], [0.0, 0.012, -0.454], [-6.291, 8.314, -0.454], [-3.145, 5.109, -0.454], [-3.145, 3.217, -0.454], [-6.291, 5.109, -0.454], [-3.145, 8.314, -0.454], [-1.573, 2.55, 0.454], [1.573, 5.681, 0.454], [1.573, 2.55, 0.454], [-7.864, 5.681, 0.454], [-4.718, 2.55, 0.454], [-1.573, 5.681, 0.454], [-4.718, 7.647, 0.454], [-4.718, 5.681, 0.454], [1.573, 5.109, 2.27], [1.573, 3.217, 2.27], [-7.864, 5.109, 2.27], [-4.718, 8.314, 2.27], [-1.573, 5.109, 2.27], [-1.573, 3.217, 2.27], [-4.718, 5.109, 2.27], [-4.718, 3.217, 2.27], [0.0, 2.55, 3.178], [0.0, 0.584, 3.178], [-6.291, 7.647, 3.178], [-6.291, 5.681, 3.178], [-3.145, 2.55, 3.178], [0.0, 5.681, 3.178], [-3.145, 7.647, 3.178], [-3.145, 5.681, 3.178], [0.0, 0.012, 4.994], [-6.291, 8.314, 4.994], [-6.291, 5.109, 4.994], [-3.145, 8.314, 4.994], [0.0, 5.109, 4.994], [0.0, 3.217, 4.994], [-3.145, 5.109, 4.994], [-3.145, 3.217, 4.994], [1.571, 2.553, 5.898], [-7.863, 5.686, 5.907], [-4.716, 7.653, 5.898], [-4.72, 5.689, 5.905], [-1.571, 2.551, 5.892], [1.572, 5.684, 5.906], [-4.72, 2.553, 5.892], [-1.573, 5.686, 5.903], [-1.575, 5.11, 7.706], [-4.716, 5.117, 7.708], [-7.86, 5.113, 7.711], [1.571, 5.106, 7.711], [-4.718, 3.223, 7.716], [-1.571, 3.215, 7.718], [-4.712, 8.318, 7.733], [1.568, 3.213, 7.732], [-3.148, 5.702, 8.616], [-3.146, 2.538, 8.59], [0.002, 0.587, 8.62], [-0.002, 5.67, 8.627], [-6.29, 5.685, 8.635], [-6.29, 7.646, 8.614], [-3.134, 7.662, 8.626], [-0.007, 2.546, 8.627], [-3.129, 5.124, 10.413], [-6.293, 10.211, 10.411], [-3.15, 3.234, 10.4], [-0.033, 5.076, 10.436], [-6.27, 5.154, 10.448], [-6.292, 8.315, 10.439], [-0.031, 3.179, 10.489], [-3.092, 8.36, 10.493], [-4.692, 5.796, 11.289], [-1.582, 5.693, 11.285], [1.562, 5.664, 11.288], [-1.528, 7.599, 11.325], [-7.868, 5.716, 11.346], [-4.698, 7.745, 11.369], [-1.615, 2.527, 11.364], [-7.864, 7.676, 11.433], [-1.737, 5.166, 13.173], [1.633, 4.579, 13.22], [-7.964, 4.617, 13.274], [-4.681, 5.307, 13.407], [-3.106, 2.888, 13.618], [-1.508, 5.244, 15.791], [-6.333, 7.754, 15.801], [-0.724, 1.471, 15.94], [-7.831, 5.256, 15.988], [-5.55, 3.873, 16.1], [-3.885, 6.564, 15.984], [-3.152, 2.634, 16.154], [0.798, 3.96, 16.145], [-1.968, 7.003, 17.76], [-1.165, 3.377, 17.709], [2.782, 4.585, 17.68], [-5.852, 5.952, 17.695], [-3.466, 4.683, 17.664], [0.418, 5.86, 17.746], [1.234, 2.043, 17.729], [-4.434, 8.358, 17.711], [-1.574, 5.176, 19.387], [-0.753, 1.429, 19.25], [-6.298, 7.791, 19.35], [-5.501, 3.955, 19.206], [-3.932, 6.496, 19.557], [-3.137, 2.721, 19.505], [0.807, 3.965, 19.553], [-7.835, 5.222, 19.517], [-1.558, 5.236, 21.986], [-0.802, 1.382, 21.896], [-6.256, 7.829, 22.005], [-5.493, 3.936, 21.968], [-3.896, 6.55, 22.19], [-3.136, 2.717, 22.174], [0.845, 4.03, 22.234], [-7.863, 5.155, 22.145], [-1.941, 7.082, 23.801], [-1.209, 3.289, 23.723], [2.822, 4.707, 23.842], [-5.855, 5.882, 23.757], [-3.496, 4.634, 23.813], [0.428, 5.935, 23.802], [1.161, 1.968, 23.669], [-4.345, 8.422, 23.847]]}, "structure_relaxed_in_r2scan": {"lattice_angstrom": [[3.145, 5.098, 0.0], [-9.436, 5.098, 0.0], [-1.139, -2.261, 41.437]], "species": ["Cu", "Cu", "Cu", "Cu", "Sb", "Sb", "Sb", "Sb", "Sb", "Sb", "Sb", "Cu", "Sb", "Cu", "N", "N", "N", "N", "Al", "Al", "Al", "Al", "Ga", "N", "N", "Ga", "Ga", "Ga", "N", "N", "N", "N", "N", "N", "Al", "Al", "Al", "Al", "N", "N", "N", "N", "Ga", "Ga", "Ga", "Ga", "Al", "N", "Al", "N", "Al", "N", "Al", "N", "Ga", "N", "Ga", "N", "Ga", "N", "Ga", "N", "Al", "N", "Al", "N", "Al", "N", "Al", "N", "Ga", "N", "Ga", "N", "Ga", "N", "Ga", "N", "Al", "N", "Al", "N", "Al", "N", "Al", "N", "Ga", "N", "Ga", "N", "Ga", "N", "Ga", "N", "Al", "N", "Al", "N", "Al", "N", "Al", "N", "Ga", "N", "Ga", "N", "Ga", "N", "Ga", "N", "Al", "N", "Al", "N", "Al", "N", "Al", "N", "Ga", "N", "Ga", "N", "Ga", "N", "Ga", "N", "Al", "Al", "Al", "Al", "N", "N", "N", "N", "N", "Ga", "N", "N", "N", "Ga", "Ga", "Ga", "Al", "Al", "N", "Al", "Al", "N", "N", "N", "N", "N", "N", "Ga", "N", "Ga", "Ga", "Ga", "Cu", "Sb", "Sb", "Sb", "Sb", "Sb", "Sb", "Sb", "Cu", "Sb", "Cu", "Cu", "Cu", "Cu", "Cu", "Cu", "Cu", "Cu", "Cu", "Cu", "Cu", "Cu", "Cu", "Cu", "Cu", "Sb", "Sb", "Sb", "Sb", "Sb", "Sb", "Sb", "Sb", "Cu", "Cu", "Cu", "Cu", "Cu", "Cu", "Cu", "Cu", "Cu", "Cu", "Cu", "Cu"], "cartesian_positions_angstrom": [[-4.43, 6.128, -16.251], [-8.35, 4.89, -16.134], [0.388, 3.756, -16.018], [-3.59, 2.321, -16.061], [-1.288, 1.024, -16.098], [-2.033, 4.989, -15.879], [-6.65, 7.594, -15.823], [-5.886, 3.677, -15.862], [-4.044, 6.011, -13.722], [-8.21, 5.367, -13.631], [-0.199, 2.769, -13.514], [-3.036, 8.339, -13.3], [-3.035, 2.044, -13.326], [-6.365, 7.167, -13.076], [-0.004, 3.291, -11.406], [-3.136, 8.411, -11.338], [-3.135, 3.184, -11.391], [-6.317, 8.214, -11.354], [-3.18, 5.068, -11.327], [0.016, 5.176, -11.317], [-6.251, 10.066, -11.264], [-6.324, 5.165, -11.265], [-4.697, 7.658, -10.493], [-1.596, 5.694, -10.462], [1.615, 5.685, -10.441], [-1.604, 7.672, -10.489], [-7.881, 7.634, -10.461], [-1.554, 2.557, -10.467], [-4.71, 5.695, -10.403], [-7.9, 5.689, -10.345], [1.558, 3.217, -8.631], [-1.566, 3.215, -8.646], [-4.718, 8.3, -8.628], [-4.715, 3.206, -8.64], [-1.578, 5.113, -8.629], [1.58, 5.105, -8.609], [-4.722, 5.103, -8.603], [-7.867, 5.092, -8.568], [-0.002, 5.686, -7.729], [-3.141, 5.678, -7.713], [-0.01, 0.587, -7.692], [-6.289, 5.68, -7.696], [-6.293, 7.642, -7.731], [-3.146, 2.552, -7.732], [-3.146, 7.644, -7.726], [-0.001, 2.549, -7.715], [-3.144, 5.106, -5.899], [-3.144, 3.209, -5.909], [-0.001, 5.111, -5.904], [-0.002, 3.216, -5.901], [-6.289, 5.104, -5.89], [-3.144, 8.306, -5.902], [-0.003, 0.005, -5.889], [-6.292, 8.306, -5.905], [-4.718, 2.55, -4.994], [-1.573, 5.681, -4.994], [-1.573, 2.55, -4.994], [1.573, 5.681, -4.994], [-4.718, 7.647, -4.994], [-4.718, 5.681, -4.994], [1.573, 2.55, -4.994], [-7.864, 5.681, -4.994], [-1.573, 5.109, -3.178], [-1.573, 3.217, -3.178], [1.573, 5.109, -3.178], [1.573, 3.217, -3.178], [-4.718, 5.109, -3.178], [-4.718, 3.217, -3.178], [-7.864, 5.109, -3.178], [-4.718, 8.314, -3.178], [-3.145, 2.55, -2.27], [0.0, 5.681, -2.27], [0.0, 2.55, -2.27], [0.0, 0.584, -2.27], [-3.145, 7.647, -2.27], [-3.145, 5.681, -2.27], [-6.291, 7.647, -2.27], [-6.291, 5.681, -2.27], [0.0, 5.109, -0.454], [0.0, 3.217, -0.454], [0.0, 0.012, -0.454], [-6.291, 8.314, -0.454], [-3.145, 5.109, -0.454], [-3.145, 3.217, -0.454], [-6.291, 5.109, -0.454], [-3.145, 8.314, -0.454], [-1.573, 2.55, 0.454], [1.573, 5.681, 0.454], [1.573, 2.55, 0.454], [-7.864, 5.681, 0.454], [-4.718, 2.55, 0.454], [-1.573, 5.681, 0.454], [-4.718, 7.647, 0.454], [-4.718, 5.681, 0.454], [1.573, 5.109, 2.27], [1.573, 3.217, 2.27], [-7.864, 5.109, 2.27], [-4.718, 8.314, 2.27], [-1.573, 5.109, 2.27], [-1.573, 3.217, 2.27], [-4.718, 5.109, 2.27], [-4.718, 3.217, 2.27], [0.0, 2.55, 3.178], [0.0, 0.584, 3.178], [-6.291, 7.647, 3.178], [-6.291, 5.681, 3.178], [-3.145, 2.55, 3.178], [0.0, 5.681, 3.178], [-3.145, 7.647, 3.178], [-3.145, 5.681, 3.178], [0.0, 0.012, 4.994], [-6.291, 8.314, 4.994], [-6.291, 5.109, 4.994], [-3.145, 8.314, 4.994], [0.0, 5.109, 4.994], [0.0, 3.217, 4.994], [-3.145, 5.109, 4.994], [-3.145, 3.217, 4.994], [1.571, 2.552, 5.907], [-7.861, 5.686, 5.898], [-4.715, 7.652, 5.91], [-4.72, 5.69, 5.896], [-1.571, 2.55, 5.901], [1.573, 5.684, 5.894], [-4.72, 2.552, 5.903], [-1.573, 5.687, 5.893], [-1.576, 5.113, 7.712], [-4.716, 5.119, 7.715], [-7.856, 5.115, 7.718], [1.572, 5.108, 7.712], [-4.719, 3.224, 7.711], [-1.57, 3.217, 7.709], [-4.706, 8.319, 7.73], [1.57, 3.213, 7.726], [-3.149, 5.71, 8.602], [-3.145, 2.544, 8.607], [0.004, 0.594, 8.603], [0.002, 5.676, 8.608], [-6.287, 5.69, 8.633], [-6.287, 7.651, 8.629], [-3.13, 7.668, 8.654], [-0.009, 2.552, 8.64], [-3.13, 5.123, 10.415], [-6.291, 10.223, 10.41], [-3.15, 3.237, 10.39], [-0.028, 5.087, 10.436], [-6.265, 5.162, 10.47], [-6.288, 8.327, 10.427], [-0.031, 3.19, 10.476], [-3.084, 8.366, 10.496], [-4.682, 5.811, 11.302], [-1.581, 5.685, 11.264], [1.569, 5.68, 11.278], [-1.518, 7.593, 11.365], [-7.871, 5.731, 11.337], [-4.697, 7.768, 11.391], [-1.621, 2.549, 11.396], [-7.864, 7.688, 11.435], [-1.842, 5.036, 13.125], [1.63, 4.561, 13.221], [-7.992, 4.622, 13.289], [-4.563, 5.375, 13.457], [-3.168, 2.816, 13.632], [-1.478, 5.274, 15.759], [-6.314, 7.808, 15.782], [-0.707, 1.505, 16.021], [-7.877, 5.206, 16.081], [-5.573, 3.88, 16.084], [-3.852, 6.606, 15.925], [-3.19, 2.612, 16.184], [0.793, 3.926, 16.176], [-2.005, 7.018, 17.749], [-1.2, 3.437, 17.697], [2.762, 4.552, 17.698], [-5.84, 6.002, 17.612], [-3.442, 4.718, 17.578], [0.391, 5.829, 17.743], [1.298, 2.05, 17.743], [-4.432, 8.311, 17.737], [-1.573, 5.215, 19.365], [-0.736, 1.47, 19.169], [-6.284, 7.799, 19.373], [-5.462, 4.036, 19.112], [-3.961, 6.425, 19.535], [-3.156, 2.726, 19.442], [0.79, 3.95, 19.533], [-7.832, 5.197, 19.474], [-1.586, 5.208, 21.956], [-0.838, 1.308, 21.838], [-6.285, 7.8, 22.001], [-5.515, 3.929, 21.925], [-3.894, 6.573, 22.184], [-3.147, 2.69, 22.086], [0.839, 4.025, 22.222], [-7.859, 5.174, 22.087], [-1.901, 7.074, 23.72], [-1.222, 3.23, 23.623], [2.826, 4.702, 23.803], [-5.885, 5.857, 23.732], [-3.536, 4.593, 23.739], [0.426, 5.945, 23.757], [1.135, 1.951, 23.623], [-4.395, 8.446, 23.796]]}}, {"contact_face": "(110)", "contact_strains_percent": [0.4, -6.7], "area_angstrom2": 64.1, "formula": "Al36Cu36Ga36N72Sb20", "electron_barrier_eV": 1.93, "hole_barrier_eV": 2.25, "interface_energy_J_per_m2": 1.75, "rough_electron_barrier_at_the_opposite_face_eV": 1.68, "k_mesh": [4, 4, 1], "largest_force_eV_per_angstrom": 0.073, "relaxation_settled": true, "thickest_mixed_layer_angstrom": 0.0, "contact_atoms": 56, "contact_atoms_over_3.6_angstrom_from_the_semiconductors": 40, "structure_from_the_learned_potential": {"lattice_angstrom": [[3.145, 5.098, 0.0], [-9.436, 5.098, 0.0], [-3.172, 0.003, 39.469]], "species": ["Cu", "Cu", "Cu", "Cu", "Sb", "Sb", "Sb", "Sb", "Cu", "Cu", "Cu", "Cu", "Sb", "Sb", "Cu", "Cu", "Sb", "Sb", "Cu", "Cu", "N", "N", "N", "N", "Al", "Al", "Al", "Al", "N", "Ga", "Ga", "N", "N", "Ga", "N", "Ga", "N", "N", "Al", "Al", "Al", "N", "Al", "N", "N", "N", "N", "N", "Ga", "Ga", "Ga", "Ga", "Al", "N", "Al", "N", "Al", "N", "Al", "N", "Ga", "N", "Ga", "N", "Ga", "N", "Ga", "N", "Al", "N", "Al", "N", "Al", "N", "Al", "N", "Ga", "N", "Ga", "N", "Ga", "N", "Ga", "N", "Al", "N", "Al", "N", "Al", "N", "Al", "N", "Ga", "N", "Ga", "N", "Ga", "N", "Ga", "N", "Al", "N", "Al", "N", "Al", "N", "Al", "N", "Ga", "N", "Ga", "N", "Ga", "N", "Ga", "N", "Al", "N", "Al", "N", "Al", "N", "Al", "N", "Ga", "N", "Ga", "N", "Ga", "N", "Ga", "N", "Al", "Al", "Al", "Al", "N", "N", "N", "N", "N", "N", "N", "Ga", "N", "Ga", "Ga", "Ga", "Al", "Al", "Al", "N", "Al", "N", "N", "N", "N", "N", "N", "N", "Ga", "Ga", "Ga", "Ga", "Cu", "Cu", "Sb", "Sb", "Cu", "Cu", "Sb", "Sb", "Cu", "Cu", "Cu", "Cu", "Sb", "Sb", "Sb", "Sb", "Cu", "Cu", "Cu", "Cu", "Cu", "Cu", "Cu", "Cu", "Sb", "Sb", "Sb", "Sb", "Cu", "Cu", "Cu", "Cu", "Cu", "Cu", "Cu", "Cu"], "cartesian_positions_angstrom": [[-3.006, 3.166, -16.916], [-3.804, 7.243, -16.876], [0.898, 4.726, -16.638], [-7.762, 5.703, -16.63], [-6.061, 8.656, -16.781], [-0.767, 1.801, -16.801], [-5.429, 4.281, -16.786], [-1.395, 6.103, -16.648], [-5.679, 6.561, -15.326], [1.365, 2.692, -15.271], [-3.425, 5.179, -15.311], [-1.147, 3.76, -15.108], [0.949, 5.033, -13.977], [-7.913, 5.523, -13.909], [-5.447, 4.541, -13.974], [-1.539, 5.767, -13.676], [-3.267, 3.048, -13.589], [-3.531, 7.343, -13.378], [0.316, 2.569, -13.098], [-6.193, 7.273, -13.024], [-3.14, 3.285, -11.417], [-6.291, 8.289, -11.346], [-3.173, 8.294, -11.337], [-0.009, 3.163, -11.294], [-3.121, 5.167, -11.311], [-6.305, 5.077, -11.3], [0.002, 5.002, -11.28], [-6.268, 10.133, -11.265], [1.571, 5.667, -10.467], [-1.583, 2.525, -10.488], [-1.563, 7.668, -10.487], [-4.72, 5.678, -10.445], [-1.54, 5.706, -10.446], [-7.857, 7.629, -10.44], [-7.861, 5.662, -10.402], [-4.747, 7.65, -10.412], [-1.592, 3.201, -8.663], [-4.712, 3.205, -8.659], [1.576, 5.092, -8.601], [-1.569, 5.094, -8.603], [-4.716, 5.095, -8.601], [1.577, 3.204, -8.622], [-7.862, 5.09, -8.575], [-4.719, 8.3, -8.603], [-3.141, 5.677, -7.726], [0.001, 5.675, -7.724], [-0.005, 0.584, -7.717], [-6.285, 5.675, -7.711], [-0.009, 2.549, -7.726], [-3.147, 2.542, -7.721], [-3.136, 7.64, -7.716], [-6.296, 7.64, -7.698], [-3.144, 5.105, -5.892], [-3.147, 3.211, -5.914], [0.001, 5.104, -5.891], [-0.004, 3.21, -5.914], [-6.288, 5.103, -5.885], [-3.142, 8.307, -5.909], [-0.001, 0.01, -5.887], [-6.291, 8.313, -5.898], [-4.718, 2.55, -4.994], [-1.573, 5.681, -4.994], [-1.573, 2.55, -4.994], [1.573, 5.681, -4.994], [-4.718, 7.647, -4.994], [-4.718, 5.681, -4.994], [1.573, 2.55, -4.994], [-7.864, 5.681, -4.994], [-1.573, 5.109, -3.178], [-1.573, 3.217, -3.178], [1.573, 5.109, -3.178], [1.573, 3.217, -3.178], [-4.718, 5.109, -3.178], [-4.718, 3.217, -3.178], [-7.864, 5.109, -3.178], [-4.718, 8.314, -3.178], [-3.145, 2.55, -2.27], [0.0, 5.681, -2.27], [0.0, 2.55, -2.27], [0.0, 0.584, -2.27], [-3.145, 7.647, -2.27], [-3.145, 5.681, -2.27], [-6.291, 7.647, -2.27], [-6.291, 5.681, -2.27], [0.0, 5.109, -0.454], [0.0, 3.217, -0.454], [0.0, 0.012, -0.454], [-6.291, 8.314, -0.454], [-3.145, 5.109, -0.454], [-3.145, 3.217, -0.454], [-6.291, 5.109, -0.454], [-3.145, 8.314, -0.454], [-1.573, 2.55, 0.454], [1.573, 5.681, 0.454], [1.573, 2.55, 0.454], [-7.864, 5.681, 0.454], [-4.718, 2.55, 0.454], [-1.573, 5.681, 0.454], [-4.718, 7.647, 0.454], [-4.718, 5.681, 0.454], [1.573, 5.109, 2.27], [1.573, 3.217, 2.27], [-7.864, 5.109, 2.27], [-4.718, 8.314, 2.27], [-1.573, 5.109, 2.27], [-1.573, 3.217, 2.27], [-4.718, 5.109, 2.27], [-4.718, 3.217, 2.27], [0.0, 2.55, 3.178], [0.0, 0.584, 3.178], [-6.291, 7.647, 3.178], [-6.291, 5.681, 3.178], [-3.145, 2.55, 3.178], [0.0, 5.681, 3.178], [-3.145, 7.647, 3.178], [-3.145, 5.681, 3.178], [0.0, 0.012, 4.994], [-6.291, 8.314, 4.994], [-6.291, 5.109, 4.994], [-3.145, 8.314, 4.994], [0.0, 5.109, 4.994], [0.0, 3.217, 4.994], [-3.145, 5.109, 4.994], [-3.145, 3.217, 4.994], [1.574, 2.551, 5.898], [-7.868, 5.686, 5.905], [-4.72, 7.652, 5.895], [-4.719, 5.689, 5.891], [-1.572, 2.552, 5.897], [1.571, 5.685, 5.906], [-4.717, 2.549, 5.89], [-1.569, 5.684, 5.9], [-4.722, 5.11, 7.69], [-1.566, 5.11, 7.706], [1.573, 5.11, 7.712], [-7.87, 5.114, 7.716], [-4.712, 3.215, 7.717], [-1.567, 3.217, 7.733], [-4.722, 8.317, 7.728], [1.575, 3.216, 7.733], [-3.146, 5.681, 8.584], [-6.287, 5.686, 8.598], [0.005, 5.687, 8.63], [-3.141, 7.639, 8.596], [-0.017, 0.586, 8.636], [-3.144, 2.547, 8.615], [0.004, 2.546, 8.621], [-6.288, 7.644, 8.625], [-3.177, 5.115, 10.384], [-6.287, 5.102, 10.408], [0.009, 5.144, 10.445], [-3.134, 8.304, 10.431], [-6.29, 10.21, 10.457], [0.039, 3.256, 10.467], [-3.151, 3.218, 10.464], [-6.289, 8.323, 10.5], [-7.865, 5.683, 11.216], [-1.603, 5.691, 11.25], [-4.72, 5.704, 11.253], [1.576, 5.789, 11.34], [-4.695, 7.603, 11.31], [-7.862, 7.578, 11.331], [-1.546, 2.653, 11.373], [-1.577, 7.63, 11.365], [-4.653, 4.768, 12.99], [-7.516, 5.142, 13.043], [-1.985, 4.835, 13.339], [1.438, 5.588, 13.519], [0.012, 3.247, 13.696], [-0.746, 7.109, 13.934], [-3.22, 8.087, 13.924], [-6.927, 7.6, 14.003], [0.398, 1.199, 15.072], [-1.878, 2.625, 15.276], [-6.538, 5.252, 15.26], [-4.139, 4.03, 15.296], [0.15, 3.552, 16.618], [-0.74, 6.836, 16.737], [-4.515, 6.112, 16.769], [-5.516, 9.451, 16.791], [-3.07, 8.268, 16.646], [-6.999, 7.27, 16.671], [-2.258, 4.696, 16.849], [1.681, 5.719, 16.892], [-6.591, 5.227, 18.182], [-1.848, 2.678, 18.287], [0.514, 1.497, 18.258], [-4.256, 3.87, 18.225], [-6.882, 7.417, 19.733], [-2.159, 4.866, 19.706], [1.578, 5.588, 19.725], [-3.131, 8.134, 19.721], [0.095, 3.423, 19.873], [-4.618, 5.972, 19.581], [-5.397, 9.585, 19.638], [-0.678, 7.038, 19.839], [0.45, 1.328, 21.227], [-4.185, 4.052, 21.205], [-1.871, 2.681, 21.289], [-6.56, 5.228, 21.157]]}, "structure_relaxed_in_r2scan": {"lattice_angstrom": [[3.145, 5.098, 0.0], [-9.436, 5.098, 0.0], [-3.187, -0.021, 39.359]], "species": ["Cu", "Cu", "Cu", "Cu", "Sb", "Sb", "Sb", "Sb", "Cu", "Cu", "Cu", "Cu", "Sb", "Sb", "Cu", "Cu", "Sb", "Sb", "Cu", "Cu", "N", "N", "N", "N", "Al", "Al", "Al", "Al", "N", "Ga", "Ga", "N", "N", "Ga", "N", "Ga", "N", "N", "Al", "Al", "Al", "N", "Al", "N", "N", "N", "N", "N", "Ga", "Ga", "Ga", "Ga", "Al", "N", "Al", "N", "Al", "N", "Al", "N", "Ga", "N", "Ga", "N", "Ga", "N", "Ga", "N", "Al", "N", "Al", "N", "Al", "N", "Al", "N", "Ga", "N", "Ga", "N", "Ga", "N", "Ga", "N", "Al", "N", "Al", "N", "Al", "N", "Al", "N", "Ga", "N", "Ga", "N", "Ga", "N", "Ga", "N", "Al", "N", "Al", "N", "Al", "N", "Al", "N", "Ga", "N", "Ga", "N", "Ga", "N", "Ga", "N", "Al", "N", "Al", "N", "Al", "N", "Al", "N", "Ga", "N", "Ga", "N", "Ga", "N", "Ga", "N", "Al", "Al", "Al", "Al", "N", "N", "N", "N", "N", "N", "N", "Ga", "N", "Ga", "Ga", "Ga", "Al", "Al", "Al", "N", "Al", "N", "N", "N", "N", "N", "N", "N", "Ga", "Ga", "Ga", "Ga", "Cu", "Cu", "Sb", "Sb", "Cu", "Cu", "Sb", "Sb", "Cu", "Cu", "Cu", "Cu", "Sb", "Sb", "Sb", "Sb", "Cu", "Cu", "Cu", "Cu", "Cu", "Cu", "Cu", "Cu", "Sb", "Sb", "Sb", "Sb", "Cu", "Cu", "Cu", "Cu", "Cu", "Cu", "Cu", "Cu"], "cartesian_positions_angstrom": [[-3.022, 3.226, -16.876], [-3.828, 7.275, -16.889], [0.883, 4.745, -16.597], [-7.785, 5.769, -16.675], [-6.059, 8.702, -16.746], [-0.797, 1.854, -16.726], [-5.462, 4.321, -16.744], [-1.408, 6.137, -16.603], [-5.708, 6.598, -15.332], [1.356, 2.71, -15.244], [-3.444, 5.241, -15.309], [-1.179, 3.795, -15.063], [0.914, 5.031, -13.956], [-7.924, 5.536, -13.93], [-5.474, 4.59, -13.981], [-1.574, 5.766, -13.637], [-3.311, 3.083, -13.629], [-3.522, 7.391, -13.41], [0.25, 2.545, -13.086], [-6.174, 7.256, -13.014], [-3.137, 3.291, -11.415], [-6.291, 8.303, -11.34], [-3.17, 8.316, -11.323], [-0.012, 3.177, -11.268], [-3.102, 5.172, -11.316], [-6.294, 5.095, -11.327], [-0.004, 5.018, -11.301], [-6.266, 10.154, -11.293], [1.572, 5.673, -10.459], [-1.591, 2.534, -10.49], [-1.561, 7.679, -10.499], [-4.707, 5.693, -10.444], [-1.534, 5.718, -10.417], [-7.857, 7.635, -10.449], [-7.855, 5.67, -10.402], [-4.739, 7.665, -10.422], [-1.591, 3.206, -8.646], [-4.71, 3.212, -8.65], [1.576, 5.098, -8.617], [-1.566, 5.1, -8.609], [-4.713, 5.104, -8.619], [1.579, 3.208, -8.61], [-7.859, 5.1, -8.594], [-4.718, 8.306, -8.594], [-3.14, 5.682, -7.717], [0.004, 5.678, -7.714], [-0.003, 0.586, -7.713], [-6.281, 5.679, -7.709], [-0.008, 2.55, -7.733], [-3.148, 2.546, -7.725], [-3.133, 7.645, -7.725], [-6.293, 7.643, -7.705], [-3.145, 5.106, -5.9], [-3.147, 3.21, -5.905], [0.001, 5.104, -5.899], [-0.003, 3.209, -5.907], [-6.288, 5.103, -5.896], [-3.142, 8.306, -5.903], [-0.002, 0.011, -5.898], [-6.291, 8.311, -5.891], [-4.718, 2.55, -4.994], [-1.573, 5.681, -4.994], [-1.573, 2.55, -4.994], [1.573, 5.681, -4.994], [-4.718, 7.647, -4.994], [-4.718, 5.681, -4.994], [1.573, 2.55, -4.994], [-7.864, 5.681, -4.994], [-1.573, 5.109, -3.178], [-1.573, 3.217, -3.178], [1.573, 5.109, -3.178], [1.573, 3.217, -3.178], [-4.718, 5.109, -3.178], [-4.718, 3.217, -3.178], [-7.864, 5.109, -3.178], [-4.718, 8.314, -3.178], [-3.145, 2.55, -2.27], [0.0, 5.681, -2.27], [0.0, 2.55, -2.27], [0.0, 0.584, -2.27], [-3.145, 7.647, -2.27], [-3.145, 5.681, -2.27], [-6.291, 7.647, -2.27], [-6.291, 5.681, -2.27], [0.0, 5.109, -0.454], [0.0, 3.217, -0.454], [0.0, 0.012, -0.454], [-6.291, 8.314, -0.454], [-3.145, 5.109, -0.454], [-3.145, 3.217, -0.454], [-6.291, 5.109, -0.454], [-3.145, 8.314, -0.454], [-1.573, 2.55, 0.454], [1.573, 5.681, 0.454], [1.573, 2.55, 0.454], [-7.864, 5.681, 0.454], [-4.718, 2.55, 0.454], [-1.573, 5.681, 0.454], [-4.718, 7.647, 0.454], [-4.718, 5.681, 0.454], [1.573, 5.109, 2.27], [1.573, 3.217, 2.27], [-7.864, 5.109, 2.27], [-4.718, 8.314, 2.27], [-1.573, 5.109, 2.27], [-1.573, 3.217, 2.27], [-4.718, 5.109, 2.27], [-4.718, 3.217, 2.27], [0.0, 2.55, 3.178], [0.0, 0.584, 3.178], [-6.291, 7.647, 3.178], [-6.291, 5.681, 3.178], [-3.145, 2.55, 3.178], [0.0, 5.681, 3.178], [-3.145, 7.647, 3.178], [-3.145, 5.681, 3.178], [0.0, 0.012, 4.994], [-6.291, 8.314, 4.994], [-6.291, 5.109, 4.994], [-3.145, 8.314, 4.994], [0.0, 5.109, 4.994], [0.0, 3.217, 4.994], [-3.145, 5.109, 4.994], [-3.145, 3.217, 4.994], [1.575, 2.548, 5.907], [-7.866, 5.684, 5.899], [-4.719, 7.651, 5.908], [-4.718, 5.689, 5.884], [-1.572, 2.55, 5.906], [1.572, 5.685, 5.896], [-4.716, 2.548, 5.902], [-1.569, 5.684, 5.893], [-4.717, 5.111, 7.696], [-1.562, 5.111, 7.711], [1.574, 5.108, 7.714], [-7.868, 5.113, 7.723], [-4.704, 3.214, 7.717], [-1.56, 3.216, 7.726], [-4.716, 8.314, 7.729], [1.584, 3.211, 7.727], [-3.142, 5.685, 8.574], [-6.282, 5.687, 8.587], [0.009, 5.693, 8.616], [-3.131, 7.641, 8.618], [-0.016, 0.585, 8.622], [-3.134, 2.551, 8.636], [0.011, 2.544, 8.631], [-6.282, 7.642, 8.648], [-3.165, 5.122, 10.39], [-6.281, 5.101, 10.412], [0.014, 5.147, 10.445], [-3.111, 8.304, 10.436], [-6.294, 10.205, 10.461], [0.056, 3.261, 10.439], [-3.126, 3.226, 10.466], [-6.28, 8.316, 10.501], [-7.861, 5.685, 11.186], [-1.597, 5.702, 11.236], [-4.715, 5.707, 11.246], [1.58, 5.787, 11.33], [-4.675, 7.614, 11.34], [-7.861, 7.582, 11.365], [-1.515, 2.652, 11.388], [-1.549, 7.645, 11.413], [-4.648, 4.711, 12.97], [-7.55, 5.078, 13.012], [-1.967, 4.872, 13.348], [1.352, 5.614, 13.547], [-0.045, 3.209, 13.629], [-0.788, 7.18, 13.904], [-3.256, 8.063, 13.965], [-6.99, 7.554, 13.997], [0.336, 1.206, 15.023], [-1.921, 2.684, 15.263], [-6.567, 5.246, 15.239], [-4.18, 4.057, 15.306], [0.115, 3.559, 16.568], [-0.788, 6.853, 16.678], [-4.535, 6.135, 16.744], [-5.566, 9.484, 16.722], [-3.115, 8.309, 16.683], [-7.028, 7.269, 16.651], [-2.299, 4.712, 16.879], [1.647, 5.76, 16.837], [-6.624, 5.252, 18.147], [-1.891, 2.685, 18.248], [0.487, 1.519, 18.208], [-4.287, 3.868, 18.192], [-6.896, 7.444, 19.666], [-2.172, 4.89, 19.666], [1.545, 5.604, 19.672], [-3.161, 8.143, 19.669], [0.07, 3.418, 19.8], [-4.645, 5.958, 19.556], [-5.423, 9.615, 19.546], [-0.701, 7.067, 19.828], [0.422, 1.336, 21.147], [-4.204, 4.071, 21.153], [-1.898, 2.714, 21.225], [-6.597, 5.238, 21.084]]}}, {"contact_face": "(100)", "contact_strains_percent": [6.4, -6.6], "area_angstrom2": 48.1, "formula": "Al27Cu28Ga27N54Sb14", "electron_barrier_eV": 2.17, "hole_barrier_eV": 2.01, "interface_energy_J_per_m2": 1.65, "rough_electron_barrier_at_the_opposite_face_eV": 1.87, "k_mesh": [4, 4, 1], "largest_force_eV_per_angstrom": 0.059, "relaxation_settled": true, "thickest_mixed_layer_angstrom": 0.0, "contact_atoms": 42, "contact_atoms_over_3.6_angstrom_from_the_semiconductors": 30, "structure_from_the_learned_potential": {"lattice_angstrom": [[3.145, 5.098, 0.0], [-6.291, 5.098, 0.0], [1.587, -0.067, 39.275]], "species": ["Cu", "Sb", "Cu", "Cu", "Cu", "Sb", "Sb", "Cu", "Cu", "Cu", "Sb", "Cu", "N", "N", "Al", "N", "Al", "Al", "Ga", "N", "Ga", "N", "Ga", "N", "N", "N", "Al", "Al", "N", "Al", "N", "N", "N", "Ga", "Ga", "Ga", "Al", "N", "Al", "N", "Al", "N", "Ga", "N", "Ga", "N", "Ga", "N", "Al", "N", "Al", "N", "Al", "N", "Ga", "N", "Ga", "N", "Ga", "N", "Al", "N", "Al", "N", "Al", "N", "Ga", "N", "Ga", "N", "Ga", "N", "Al", "N", "Al", "N", "Al", "N", "Ga", "N", "Ga", "N", "Ga", "N", "Al", "N", "Al", "N", "Al", "N", "Ga", "N", "Ga", "N", "Ga", "N", "Al", "Al", "Al", "N", "N", "N", "N", "N", "Ga", "Ga", "N", "Ga", "Al", "Al", "N", "N", "Al", "N", "N", "N", "Ga", "N", "Ga", "Ga", "Cu", "Sb", "Cu", "Cu", "Cu", "Sb", "Sb", "Cu", "Cu", "Cu", "Sb", "Cu", "Cu", "Cu", "Sb", "Sb", "Cu", "Cu", "Sb", "Sb", "Cu", "Cu", "Cu", "Cu", "Cu", "Cu", "Sb", "Sb", "Cu", "Cu"], "cartesian_positions_angstrom": [[-1.712, 4.397, -15.825], [0.427, 7.079, -15.669], [-4.673, 7.119, -15.377], [0.963, 4.438, -15.631], [-2.175, 7.055, -15.715], [-2.648, 9.699, -15.427], [-3.172, 5.544, -13.886], [-0.576, 5.34, -13.836], [1.884, 5.598, -13.564], [-3.487, 8.281, -13.365], [-0.07, 2.811, -13.4], [0.239, 7.484, -13.068], [-3.16, 8.3, -11.394], [-3.127, 3.188, -11.335], [0.016, 5.152, -11.324], [0.025, 3.251, -11.309], [-3.182, 10.133, -11.249], [-3.142, 5.032, -11.235], [-1.587, 7.639, -10.513], [-4.739, 5.674, -10.468], [-4.69, 7.633, -10.46], [-1.575, 5.681, -10.435], [-1.567, 2.559, -10.419], [1.575, 5.701, -10.401], [-1.579, 8.298, -8.666], [1.573, 3.199, -8.64], [-4.726, 5.089, -8.604], [-1.565, 5.107, -8.595], [-1.564, 3.217, -8.615], [1.568, 5.09, -8.58], [-3.151, 5.675, -7.727], [0.0, 0.577, -7.715], [0.0, 5.685, -7.71], [-0.008, 7.652, -7.723], [-3.14, 7.642, -7.723], [0.005, 2.543, -7.708], [-3.146, 5.106, -5.894], [-3.148, 3.213, -5.911], [0.002, 0.005, -5.888], [-3.145, 8.306, -5.913], [0.0, 5.108, -5.888], [0.002, 3.213, -5.905], [-1.573, 7.647, -4.994], [-1.573, 5.681, -4.994], [1.573, 2.55, -4.994], [-4.718, 5.681, -4.994], [-1.573, 2.55, -4.994], [1.573, 5.681, -4.994], [-1.573, 5.109, -3.178], [-1.573, 3.217, -3.178], [-4.718, 5.109, -3.178], [-1.573, 8.314, -3.178], [1.573, 5.109, -3.178], [1.573, 3.217, -3.178], [-3.145, 2.55, -2.27], [0.0, 5.681, -2.27], [-3.145, 7.647, -2.27], [-3.145, 5.681, -2.27], [0.0, 2.55, -2.27], [0.0, 0.584, -2.27], [0.0, 5.109, -0.454], [0.0, 3.217, -0.454], [-3.145, 5.109, -0.454], [-3.145, 3.217, -0.454], [0.0, 0.012, -0.454], [-3.145, 8.314, -0.454], [-1.573, 2.55, 0.454], [1.573, 5.681, 0.454], [-1.573, 7.647, 0.454], [-1.573, 5.681, 0.454], [1.573, 2.55, 0.454], [-4.718, 5.681, 0.454], [1.573, 5.109, 2.27], [1.573, 3.217, 2.27], [-1.573, 5.109, 2.27], [-1.573, 3.217, 2.27], [-4.718, 5.109, 2.27], [-1.573, 8.314, 2.27], [0.0, 2.55, 3.178], [0.0, 0.584, 3.178], [-3.145, 2.55, 3.178], [0.0, 5.681, 3.178], [-3.145, 7.647, 3.178], [-3.145, 5.681, 3.178], [0.0, 0.012, 4.994], [-3.145, 8.314, 4.994], [0.0, 5.109, 4.994], [0.0, 3.217, 4.994], [-3.145, 5.109, 4.994], [-3.145, 3.217, 4.994], [1.572, 2.553, 5.901], [-4.72, 5.687, 5.902], [-1.572, 2.549, 5.895], [1.573, 5.683, 5.904], [-1.573, 7.651, 5.895], [-1.571, 5.687, 5.896], [-1.568, 5.11, 7.699], [1.577, 5.11, 7.714], [-4.722, 5.12, 7.713], [-1.571, 8.322, 7.72], [-1.573, 3.215, 7.723], [1.567, 3.214, 7.735], [-3.136, 5.696, 8.594], [0.001, 5.678, 8.614], [-3.136, 7.655, 8.615], [-0.003, 7.638, 8.605], [-0.006, 0.586, 8.635], [-0.01, 2.543, 8.623], [-3.141, 5.127, 10.389], [0.025, 5.114, 10.43], [-3.14, 3.24, 10.432], [-3.15, 8.322, 10.46], [-3.154, 10.21, 10.472], [-0.019, 3.223, 10.493], [-1.552, 5.754, 11.235], [-4.699, 5.69, 11.252], [-4.716, 7.598, 11.288], [1.563, 5.704, 11.312], [-1.601, 2.507, 11.32], [-1.561, 7.733, 11.401], [-4.451, 4.934, 13.02], [-1.648, 5.328, 13.327], [1.256, 5.636, 13.291], [-2.837, 3.007, 13.558], [-2.16, 7.872, 13.833], [1.517, 2.91, 13.912], [-1.099, 2.009, 15.378], [2.537, 4.474, 15.687], [-0.63, 6.978, 15.637], [0.043, 4.582, 15.317], [-4.297, 4.503, 15.645], [-3.273, 6.907, 15.824], [-5.878, 5.686, 17.636], [-2.694, 3.084, 17.57], [1.528, 2.991, 17.782], [-1.592, 5.436, 17.449], [-2.115, 8.168, 17.69], [1.026, 5.66, 17.494], [-4.248, 4.524, 19.685], [-1.102, 1.975, 19.573], [-3.728, 9.494, 19.76], [-0.583, 6.948, 19.502], [-3.133, 6.949, 19.686], [0.015, 4.405, 19.558], [-5.837, 5.613, 21.708], [-2.73, 3.133, 21.635], [1.552, 2.881, 21.798], [-1.613, 5.524, 21.468], [-2.118, 8.187, 21.751], [1.029, 5.605, 21.572]]}, "structure_relaxed_in_r2scan": {"lattice_angstrom": [[3.145, 5.098, 0.0], [-6.291, 5.098, 0.0], [1.588, -0.044, 39.292]], "species": ["Cu", "Sb", "Cu", "Cu", "Cu", "Sb", "Sb", "Cu", "Cu", "Cu", "Sb", "Cu", "N", "N", "Al", "N", "Al", "Al", "Ga", "N", "Ga", "N", "Ga", "N", "N", "N", "Al", "Al", "N", "Al", "N", "N", "N", "Ga", "Ga", "Ga", "Al", "N", "Al", "N", "Al", "N", "Ga", "N", "Ga", "N", "Ga", "N", "Al", "N", "Al", "N", "Al", "N", "Ga", "N", "Ga", "N", "Ga", "N", "Al", "N", "Al", "N", "Al", "N", "Ga", "N", "Ga", "N", "Ga", "N", "Al", "N", "Al", "N", "Al", "N", "Ga", "N", "Ga", "N", "Ga", "N", "Al", "N", "Al", "N", "Al", "N", "Ga", "N", "Ga", "N", "Ga", "N", "Al", "Al", "Al", "N", "N", "N", "N", "N", "Ga", "Ga", "N", "Ga", "Al", "Al", "N", "N", "Al", "N", "N", "N", "Ga", "N", "Ga", "Ga", "Cu", "Sb", "Cu", "Cu", "Cu", "Sb", "Sb", "Cu", "Cu", "Cu", "Sb", "Cu", "Cu", "Cu", "Sb", "Sb", "Cu", "Cu", "Sb", "Sb", "Cu", "Cu", "Cu", "Cu", "Cu", "Cu", "Sb", "Sb", "Cu", "Cu"], "cartesian_positions_angstrom": [[-1.67, 4.425, -15.806], [0.375, 7.138, -15.634], [-4.654, 7.334, -15.302], [0.943, 4.594, -15.762], [-2.206, 7.118, -15.726], [-2.689, 9.746, -15.405], [-3.204, 5.591, -13.916], [-0.572, 5.361, -13.83], [1.889, 5.589, -13.584], [-3.436, 8.335, -13.32], [-0.119, 2.877, -13.43], [0.282, 7.445, -13.016], [-3.154, 8.314, -11.354], [-3.12, 3.204, -11.311], [0.028, 5.16, -11.34], [0.024, 3.252, -11.31], [-3.199, 10.155, -11.29], [-3.137, 5.047, -11.265], [-1.58, 7.642, -10.51], [-4.739, 5.677, -10.474], [-4.693, 7.637, -10.466], [-1.57, 5.682, -10.431], [-1.558, 2.56, -10.418], [1.574, 5.704, -10.378], [-1.575, 8.299, -8.649], [1.572, 3.196, -8.627], [-4.728, 5.092, -8.626], [-1.564, 5.109, -8.609], [-1.56, 3.218, -8.601], [1.569, 5.09, -8.588], [-3.152, 5.677, -7.726], [0.004, 0.576, -7.708], [-0.0, 5.685, -7.703], [-0.004, 7.65, -7.725], [-3.14, 7.642, -7.727], [0.006, 2.54, -7.709], [-3.147, 5.106, -5.903], [-3.147, 3.212, -5.903], [0.002, 0.004, -5.895], [-3.145, 8.304, -5.904], [-0.001, 5.106, -5.893], [0.002, 3.212, -5.896], [-1.573, 7.647, -4.994], [-1.573, 5.681, -4.994], [1.573, 2.55, -4.994], [-4.718, 5.681, -4.994], [-1.573, 2.55, -4.994], [1.573, 5.681, -4.994], [-1.573, 5.109, -3.178], [-1.573, 3.217, -3.178], [-4.718, 5.109, -3.178], [-1.573, 8.314, -3.178], [1.573, 5.109, -3.178], [1.573, 3.217, -3.178], [-3.145, 2.55, -2.27], [0.0, 5.681, -2.27], [-3.145, 7.647, -2.27], [-3.145, 5.681, -2.27], [0.0, 2.55, -2.27], [0.0, 0.584, -2.27], [0.0, 5.109, -0.454], [0.0, 3.217, -0.454], [-3.145, 5.109, -0.454], [-3.145, 3.217, -0.454], [0.0, 0.012, -0.454], [-3.145, 8.314, -0.454], [-1.573, 2.55, 0.454], [1.573, 5.681, 0.454], [-1.573, 7.647, 0.454], [-1.573, 5.681, 0.454], [1.573, 2.55, 0.454], [-4.718, 5.681, 0.454], [1.573, 5.109, 2.27], [1.573, 3.217, 2.27], [-1.573, 5.109, 2.27], [-1.573, 3.217, 2.27], [-4.718, 5.109, 2.27], [-1.573, 8.314, 2.27], [0.0, 2.55, 3.178], [0.0, 0.584, 3.178], [-3.145, 2.55, 3.178], [0.0, 5.681, 3.178], [-3.145, 7.647, 3.178], [-3.145, 5.681, 3.178], [0.0, 0.012, 4.994], [-3.145, 8.314, 4.994], [0.0, 5.109, 4.994], [0.0, 3.217, 4.994], [-3.145, 5.109, 4.994], [-3.145, 3.217, 4.994], [1.571, 2.553, 5.91], [-4.72, 5.689, 5.892], [-1.57, 2.547, 5.902], [1.573, 5.682, 5.895], [-1.574, 7.648, 5.9], [-1.571, 5.686, 5.887], [-1.569, 5.105, 7.698], [1.574, 5.108, 7.715], [-4.721, 5.119, 7.711], [-1.574, 8.32, 7.712], [-1.57, 3.21, 7.717], [1.565, 3.212, 7.736], [-3.134, 5.699, 8.576], [-0.003, 5.676, 8.601], [-3.137, 7.654, 8.631], [-0.005, 7.635, 8.609], [-0.004, 0.587, 8.614], [-0.011, 2.541, 8.647], [-3.137, 5.129, 10.38], [0.017, 5.11, 10.43], [-3.143, 3.244, 10.403], [-3.147, 8.321, 10.457], [-3.15, 10.21, 10.457], [-0.024, 3.221, 10.503], [-1.556, 5.751, 11.235], [-4.697, 5.699, 11.223], [-4.713, 7.607, 11.323], [1.565, 5.711, 11.261], [-1.623, 2.521, 11.351], [-1.547, 7.746, 11.42], [-4.446, 4.85, 12.952], [-1.71, 5.36, 13.344], [1.337, 5.728, 13.231], [-2.83, 2.986, 13.574], [-2.148, 7.852, 13.833], [1.483, 2.96, 13.947], [-1.132, 2.028, 15.38], [2.514, 4.504, 15.712], [-0.632, 7.142, 15.772], [0.087, 4.831, 15.211], [-4.351, 4.566, 15.589], [-3.236, 6.933, 15.811], [-5.913, 5.633, 17.688], [-2.684, 3.116, 17.762], [1.519, 2.965, 17.79], [-1.602, 5.446, 17.422], [-2.108, 8.202, 17.704], [0.998, 5.672, 17.511], [-4.202, 4.5, 19.672], [-1.057, 1.942, 19.6], [-3.7, 9.409, 19.757], [-0.57, 6.842, 19.51], [-3.09, 6.932, 19.674], [0.065, 4.374, 19.608], [-5.831, 5.661, 21.544], [-2.758, 3.071, 21.564], [1.541, 2.903, 21.83], [-1.626, 5.521, 21.498], [-2.134, 8.232, 21.756], [1.036, 5.641, 21.574]]}}], "run_times": ["structure search with the learned potential PET-MAD, 3 runs (150 to 203 atoms): 517 to 780 s each on 16 vCPUs (Intel Xeon).", "r²SCAN relaxation in our DFT code, 3 runs (150 to 203 atoms): 177 to 412 s each on 16 vCPUs (Intel Xeon).", "r²SCAN single point in our DFT code (203 atoms): 3,424 s on 16 vCPUs (Intel Xeon).", "r²SCAN single point in our DFT code, 2 runs (150 to 200 atoms): 214 to 544 s each on 16 vCPUs (Intel Xeon)."]}